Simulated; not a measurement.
{"formula": "CsSCN", "space_group": "Pnma", "property": "relaxed structure and ground state", "method": {"name": "BEEF-vdW", "program": "VASP 6.6.1", "in_general": "The crystal is relaxed with density functional theory in VASP, a plane-wave PAW code, using BEEF-vdW, a nonlocal van der Waals functional that was trained on molecules, solids and surfaces, with spin. DFT starts from a learned potential's guess (PET-MAD or PET-OMat) where that lies near the starting structure, and from the starting structure too where the guess goes far. A few collinear magnetic orders are tried wherever a moment survives, and the relaxation keeps the starting symmetry unless such an order lowers it. All this is at 0 K, for perfectly ordered crystals, without zero-point energy, spin–orbit coupling or a Hubbard U. VASP gives the energies, forces and stresses, and our own optimiser moves the atoms and the cell, with the stress corrected for the finite cutoff."}, "structure": {"cell": {"a": 8.311, "b": 6.574, "c": 8.621}, "sites": [["Cs", "4c", 0.1797, 0.25, 0.1041], ["C", "4c", 0.1807, 0.25, 0.5542], ["N", "4c", 0.2903, 0.25, 0.4661], ["S", "4c", 0.0317, 0.25, 0.6786]], "relaxed_in": "BEEF-vdW", "starting_structure": "a calculated one from the Materials Project", "before_relaxation": {"space_group": "Pnma", "cell": {"a": 8.129, "b": 6.44, "c": 8.51}, "sites": [["Cs", "4c", 0.1805, 0.25, 0.1048], ["C", "4c", 0.1735, 0.25, 0.5589], ["N", "4c", 0.285, 0.25, 0.4678], ["S", "4c", 0.0241, 0.25, 0.6874]]}}, "values": {"volume_Å3_per_atom": 29.44, "density_g_per_cm3": 2.69, "formation_energy_eV_per_atom": -0.546, "band_gap_eV": 4.37, "least_direct_gap_eV": 4.4, "magnetic_order": "none"}, "notes_on_the_results": {"notes": ["Relaxed CsSCN: space group Pnma, 16 atoms in the primitive cell, 29.44 Å³ per atom, 2.69 g/cm³", "Neighbours: Cs has 4 N (1 at 3.25, 1 at 3.29 and 2 at 3.50 Å), 3 C (2 at 3.51 and 1 at 3.88 Å) and 6 S at 3.81 to 4.17 Å [2 more C at 4.37 to 4.38 Å]. C has 1 N at 1.19 Å, 1 S at 1.64 Å (N–C–S 179°) and 2 Cs at 3.51 Å. N has 1 C at 1.19 Å and 4 Cs (1 at 3.25, 1 at 3.29 and 2 at 3.50 Å). S has 1 C at 1.64 Å and 6 Cs at 3.81 to 4.17 Å.", "Formation energy: −0.546 eV per atom, from bcc Cs (space group Im-3m), graphite (space group P6_3/mmc), N₂ molecules and orthorhombic S₈ (space group Fddd).", "Magnetism: no moments survive from a start with parallel spins.", "Band gap (BEEF-vdW): 4.37 eV, indirect, from the zone-boundary point k = (0, 0.5, 0.5) to Γ. The least direct gap is 4.40 eV, at Γ. Here k is in the reciprocal axes of the conventional cell."]}, "run_times": {"this_calculation": ["VASP, BEEF-vdW single point, 2 runs (16 atoms): 1.9 min (3×3×3 k-mesh, spin-polarised, light settings) and 4.7 min (54 k-points) on 32 vCPUs (AMD EPYC).", "The learned potential PET-OMat, finite-difference Hessian to precondition DFT's relaxation (16 atoms): 9 s on 4 vCPUs (Intel Xeon).", "VASP, BEEF-vdW relaxation (16 atoms, 3×3×3 k-mesh, 5 steps): 2.7 min on 32 vCPUs (Intel Xeon).", "VASP, BEEF-vdW single point with band energies (16 atoms, 24 k-points, bands at 76 k-points): 2.2 min on 32 vCPUs (Intel Xeon).", "Together these used 6.1 vCPU-hours."]}}